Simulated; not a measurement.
{"material": "amorphous Sr₀.₇Sc₀.₃O₁.₁₅ on GaN", "family": "amorphous insulators on GaN and silicon carbide", "design": {"channel": "GaN", "host": "Sr", "guest": "Sc", "share": 0.3, "nitrogen": 0}, "what": "one cell of amorphous Sr₀.₇Sc₀.₃O₁.₁₅", "formula": "Sc14Sr33O54", "method": "Quenched from the melt with the learned potential PET-MAD, which also gave the vibrations, and relaxed with its cell in r²SCAN (our DFT code). The gap with vibrations is from one snapshot, so its difference from the gap at rest is noisy. A gap is at Γ. It passes over one filled level for every 20 anions, and up to as many empty ones that are spread over fewer than ten atoms. Our DFT code is version 0.2.0, and VASP is version 6.6.1, in our patched build r10. PET-MAD gives forces in two ways, as the gradient of its energy and by a quicker direct prediction, which needn't agree with it. This cell was quenched with the gradient, and the glasses in the method's own check against measurements with the direct forces. The optical permittivity is from r²SCAN in VASP.", "check_against_measurements": {"summary": "Barriers for holes were compared with 18 photoemission values from three groups, mostly of simple oxides on GaN. A change of insulator within one group's values was 0.63 eV off, against 1.03 eV for predicting no change, but among the metal oxides alone it was hardly better than predicting no change. Barriers for electrons failed the same check (1.6 eV off, no better than no change), and oxynitrides, the interface's own dipole and the other properties are unchecked.", "properties": {"barrier for holes": {"bar": "missed, with an error in a change of 0.63 eV, where 0.5 was allowed and predicting no change gives 1.03", "least_change_taken_as_resolved": "0.65 eV"}}, "failed": {"barrier for electrons": "an error in a change of 1.63 eV, against a bar of 0.50 and 1.60 for predicting no change"}}, "known_limit": "Against 12 measured cases on GaN and SiC, ten of this method's conduction edges were within about 0.8 eV, as often high as low. MgO's was about 3 eV too low, and that of an oxide of Al and Ti 1.5 eV too high. So a change in the barrier for electrons between insulators was no better than predicting none.", "caveats": ["By our own rule, a cell is partly crystallised if its cations' strongest Bragg peak is over half a perfect crystal's. Glassy ones have 0.15 to 0.4 of it, and some lie between.", "The hybrid's gaps of these glasses can miss those of real films by about 2 eV either way. Silica's is 9.9 eV against a measured 8.9 (Afanas'ev and Stesmans, 2000), and MgO's barriers on GaN are 2.3 eV for holes and 0.1 for electrons, against a measured 1.2 and 2.8 (Supardan and colleagues, 2019)."], "quench_ps": 13.8, "partly_crystallised": false, "density_g_cm3": 4.122, "optical_permittivity_zz": 3.388, "gap_ev": {"r2scan": 3.33, "hse06": 4.251, "dielectric_dependent_pbe0": 5.36, "dielectric_dependent_pbe0_with_vibrations": 5.23}, "cations": {"Sc": {"anions_around": 4.643, "median_bond_angstrom": 2.026}, "Sr": {"anions_around": 5.455, "median_bond_angstrom": 2.534}}, "largest_force_left_ev_angstrom": 0.057, "structure_from_learned_potential": {"lattice_angstrom": [[12.194, 0.0, 0.0], [0.0, 12.194, 0.0], [0.0, 0.0, 12.194]], "sites_fractional": [["Sc", 0.4712, 0.566, 0.4293], ["Sc", 0.1808, 0.2603, 0.568], ["O", 0.8761, 0.0542, 0.388], ["Sr", 0.6949, 0.9642, 0.8332], ["Sr", 0.4205, 0.3096, 0.4501], ["O", 0.2558, 0.9418, 0.5525], ["O", 0.6114, 0.0719, 0.1288], ["Sr", 0.7917, 0.5384, 0.4085], ["O", 0.7786, 0.1314, 0.5926], ["O", 0.1796, 0.4765, 0.1747], ["Sc", 0.3811, 0.0439, 0.5096], ["O", 0.3963, 0.2096, 0.8648], ["O", 0.9699, 0.6062, 0.9843], ["Sr", 0.3885, 0.8102, 0.6707], ["Sr", 0.6196, 0.5609, 0.6862], ["Sc", 0.93, 0.0111, 0.9548], ["Sr", 0.9206, 0.2456, 0.3753], ["Sr", 0.9233, 0.9017, 0.2652], ["O", 0.5582, 0.4491, 0.5041], ["O", 0.9936, 0.6311, 0.6256], ["Sc", 0.4724, 0.5188, 0.9608], ["O", 0.5516, 0.1542, 0.4914], ["O", 0.6168, 0.8591, 0.0051], ["O", 0.329, 0.9813, 0.8143], ["O", 0.7441, 0.2696, 0.2835], ["Sr", 0.9295, 0.1616, 0.736], ["O", 0.2296, 0.7505, 0.7815], ["O", 0.3297, 0.1781, 0.6152], ["Sc", 0.8582, 0.987, 0.536], ["O", 0.5259, 0.7518, 0.8034], ["Sr", 0.4685, 0.9295, 0.1939], ["Sr", 0.8419, 0.7524, 0.6791], ["O", 0.6452, 0.3276, 0.0178], ["Sr", 0.2942, 0.8084, 0.4027], ["Sr", 0.6194, 0.7989, 0.4655], ["O", 0.9883, 0.0063, 0.6306], ["O", 0.1845, 0.4747, 0.8371], ["Sr", 0.4812, 0.2144, 0.0628], ["O", 0.0816, 0.8238, 0.0327], ["Sr", 0.3858, 0.8275, 0.9314], ["Sr", 0.3682, 0.6099, 0.1827], ["O", 0.4821, 0.971, 0.6087], ["O", 0.3668, 0.6391, 0.9884], ["O", 0.4918, 0.4547, 0.8129], ["Sr", 0.1716, 0.642, 0.9373], ["Sr", 0.2375, 0.1104, 0.9502], ["O", 0.7519, 0.3953, 0.7363], ["O", 0.9252, 0.3643, 0.048], ["O", 0.9812, 0.5888, 0.3615], ["Sr", 0.9356, 0.4426, 0.6666], ["Sr", 0.7935, 0.4865, 0.9487], ["Sr", 0.6242, 0.4104, 0.2009], ["Sc", 0.6373, 0.7194, 0.9112], ["Sr", 0.9607, 0.528, 0.1696], ["O", 0.8139, 0.1057, 0.8954], ["O", 0.9405, 0.8426, 0.4673], ["Sr", 0.1659, 0.4941, 0.3857], ["O", 0.8684, 0.3837, 0.4972], ["O", 0.8806, 0.8729, 0.8749], ["Sc", 0.312, 0.3684, 0.1864], ["O", 0.4305, 0.4256, 0.0918], ["O", 0.0604, 0.0691, 0.8789], ["O", 0.1756, 0.6726, 0.4745], ["O", 0.4407, 0.7041, 0.5124], ["O", 0.2397, 0.2508, 0.0938], ["O", 0.5818, 0.1074, 0.7553], ["O", 0.3133, 0.7899, 0.2034], ["Sc", 0.7157, 0.9421, 0.1152], ["Sr", 0.1869, 0.5937, 0.6639], ["Sr", 0.1088, 0.3756, 0.9985], ["Sr", 0.0922, 0.0049, 0.4607], ["O", 0.5424, 0.6342, 0.3043], ["O", 0.6688, 0.8898, 0.2666], ["O", 0.7194, 0.9169, 0.6038], ["Sr", 0.6629, 0.1034, 0.3257], ["O", 0.7234, 0.6616, 0.5475], ["O", 0.7543, 0.6536, 0.8256], ["O", 0.4043, 0.2501, 0.2598], ["O", 0.7719, 0.5326, 0.2098], ["O", 0.3036, 0.9884, 0.0873], ["Sr", 0.1385, 0.9275, 0.7448], ["Sc", 0.4146, 0.0983, 0.7477], ["Sc", 0.9314, 0.7618, 0.992], ["Sr", 0.6175, 0.2896, 0.8316], ["O", 0.251, 0.4066, 0.5584], ["O", 0.8634, 0.0227, 0.1097], ["O", 0.833, 0.794, 0.1137], ["O", 0.0634, 0.2854, 0.6692], ["O", 0.3605, 0.477, 0.3386], ["O", 0.125, 0.9441, 0.2721], ["Sc", 0.1933, 0.8789, 0.1425], ["Sc", 0.0151, 0.6956, 0.4764], ["O", 0.1411, 0.2025, 0.4182], ["Sc", 0.6263, 0.0608, 0.605], ["Sr", 0.3245, 0.3679, 0.7589], ["Sr", 0.7008, 0.3108, 0.5518], ["Sr", 0.6771, 0.6926, 0.1768], ["Sr", 0.7974, 0.2176, 0.0825], ["Sr", 0.2505, 0.12, 0.2535], ["O", 0.3862, 0.9958, 0.3559], ["O", 0.6105, 0.5931, 0.0113]]}, "structure_after_r2scan": {"lattice_angstrom": [[11.679, 0.257, -0.179], [0.257, 12.427, -0.066], [-0.179, -0.066, 12.179]], "sites_fractional": [["Sc", 0.4728, 0.5741, 0.4388], ["Sc", 0.1765, 0.2483, 0.5734], ["O", 0.8692, 0.0568, 0.396], ["Sr", 0.6904, 0.9422, 0.814], ["Sr", 0.428, 0.3168, 0.4581], ["O", 0.2759, 0.9356, 0.5377], ["O", 0.598, 0.0676, 0.1234], ["Sr", 0.808, 0.5413, 0.4376], ["O", 0.7776, 0.1385, 0.6121], ["O", 0.1717, 0.4817, 0.187], ["Sc", 0.3936, 0.042, 0.4929], ["O", 0.3924, 0.2155, 0.866], ["O", 0.9795, 0.5909, 0.9906], ["Sr", 0.3967, 0.8252, 0.6644], ["Sr", 0.5927, 0.5878, 0.6928], ["Sc", 0.9287, 0.9778, 0.9577], ["Sr", 0.9287, 0.2394, 0.3661], ["Sr", 0.9089, 0.8992, 0.2815], ["O", 0.5829, 0.4523, 0.4873], ["O", 0.0082, 0.6262, 0.6078], ["Sc", 0.4859, 0.5025, 0.966], ["O", 0.5477, 0.1513, 0.4862], ["O", 0.5685, 0.8456, 0.03], ["O", 0.3236, 0.984, 0.8126], ["O", 0.7486, 0.2556, 0.2681], ["Sr", 0.9301, 0.1718, 0.7623], ["O", 0.2381, 0.7568, 0.7776], ["O", 0.3324, 0.1708, 0.6055], ["Sc", 0.8714, 0.0031, 0.5508], ["O", 0.5498, 0.7666, 0.807], ["Sr", 0.4484, 0.9351, 0.1709], ["Sr", 0.8492, 0.7482, 0.6724], ["O", 0.6399, 0.3259, 0.0113], ["Sr", 0.2985, 0.8166, 0.3703], ["Sr", 0.6336, 0.8169, 0.4586], ["O", 0.0129, 0.0419, 0.6299], ["O", 0.1625, 0.4928, 0.817], ["Sr", 0.4739, 0.2209, 0.0619], ["O", 0.0463, 0.8319, 0.0153], ["Sr", 0.3827, 0.8156, 0.9286], ["Sr", 0.3425, 0.6124, 0.1792], ["O", 0.5123, 0.9433, 0.5576], ["O", 0.3692, 0.6207, 0.9803], ["O", 0.5007, 0.4462, 0.8114], ["Sr", 0.17, 0.6504, 0.9241], ["Sr", 0.2219, 0.1298, 0.9452], ["O", 0.8001, 0.3642, 0.7591], ["O", 0.9197, 0.3621, 0.0629], ["O", 0.9769, 0.6155, 0.3556], ["Sr", 0.994, 0.442, 0.6886], ["Sr", 0.7949, 0.4702, 0.9364], ["Sr", 0.6324, 0.403, 0.2081], ["Sc", 0.6504, 0.7215, 0.9364], ["Sr", 0.9437, 0.535, 0.1773], ["O", 0.7986, 0.0811, 0.9012], ["O", 0.9518, 0.8548, 0.4883], ["Sr", 0.1592, 0.4958, 0.393], ["O", 0.9097, 0.376, 0.5049], ["O", 0.8948, 0.8624, 0.8395], ["Sc", 0.315, 0.3753, 0.1973], ["O", 0.435, 0.4314, 0.1056], ["O", 0.0486, 0.0579, 0.8952], ["O", 0.1959, 0.6793, 0.4563], ["O", 0.4264, 0.6429, 0.5792], ["O", 0.2425, 0.2682, 0.0904], ["O", 0.5678, 0.0923, 0.7465], ["O", 0.2972, 0.7951, 0.1517], ["Sc", 0.7022, 0.9353, 0.1059], ["Sr", 0.228, 0.6081, 0.6475], ["Sr", 0.1023, 0.4024, 0.0051], ["Sr", 0.1037, 0.0039, 0.4587], ["O", 0.4905, 0.6966, 0.331], ["O", 0.6877, 0.8854, 0.262], ["O", 0.7394, 0.9227, 0.6115], ["Sr", 0.6557, 0.1031, 0.3182], ["O", 0.7095, 0.6674, 0.5544], ["O", 0.7825, 0.6617, 0.8464], ["O", 0.4055, 0.2539, 0.2691], ["O", 0.7513, 0.5456, 0.2484], ["O", 0.2699, 0.0104, 0.0883], ["Sr", 0.1245, 0.9267, 0.7558], ["Sc", 0.3987, 0.1051, 0.7511], ["Sc", 0.9081, 0.7353, 0.9529], ["Sr", 0.6247, 0.271, 0.8269], ["O", 0.2368, 0.3956, 0.5613], ["O", 0.8596, 0.0004, 0.1136], ["O", 0.7828, 0.7803, 0.0495], ["O", 0.1088, 0.2689, 0.7189], ["O", 0.3651, 0.4824, 0.3449], ["O", 0.118, 0.9254, 0.274], ["Sc", 0.1651, 0.8925, 0.1232], ["Sc", 0.031, 0.709, 0.4731], ["O", 0.1373, 0.194, 0.4179], ["Sc", 0.6293, 0.0615, 0.5996], ["Sr", 0.3074, 0.37, 0.7628], ["Sr", 0.7329, 0.3211, 0.5688], ["Sr", 0.6461, 0.6964, 0.1911], ["Sr", 0.8009, 0.2024, 0.0759], ["Sr", 0.2431, 0.133, 0.2482], ["O", 0.3786, 0.0029, 0.3383], ["O", 0.6221, 0.5854, 0.0131]]}, "run_times": ["r²SCAN and HSE06 on the channel's crystal in our DFT code (4 atoms): 11 s on 16 vCPUs (Intel Xeon).", "melt and quench of the insulator on the channel with PET-MAD, 10 runs (291 atoms): 1,248 to 2,898 s each on 16 vCPUs (AMD EPYC, Intel Xeon).", "r²SCAN relaxation of the stack in our DFT code, 10 runs (381 atoms): 662 to 1,728 s each on 16 vCPUs (Intel Xeon).", "melt, quench and vibrations of the glass with PET-MAD, on its energy's gradient, 6 runs (101 atoms): 3,146 to 3,506 s each on 4 vCPUs (AMD EPYC).", "r²SCAN relaxation of the glass in our DFT code, 6 runs (101 atoms): 205 to 567 s each on 16 vCPUs (AMD EPYC, Intel Xeon).", "levels of the glass in our DFT code, once with HSE06 and twice with dielectric-dependent PBE0, 6 runs (101 atoms): 300 to 724 s each on 16 vCPUs (AMD EPYC, Intel Xeon)."]}